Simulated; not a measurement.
{"formula": "V2Rh9Pt", "space_group": "P4/mmm", "property": "optical response and colour of a metal", "method": {"name": "r²SCAN", "program": "dft", "known_error": "In our tests on 21 metals, its reflectance near 633 nm missed the measured one by 4 percentage points in the median, but by 19 to 28 in copper, TiN and AuAl₂, and in an earlier test by 38 in VN."}, "notes": ["The spectrum is that of independent particles, without local fields or spin–orbit coupling. The free electrons' damping isn't calculated, but taken as 0.1 eV. The transitions between bands are smeared by 0.1 eV, and their lifetimes, which would smooth peaks and dips, are left out.", "A reflectance is a flat surface's at normal incidence, and the colour is that of its mirror reflection in daylight. They and ε are means over polarisations. The film is free-standing and has that mean ε, and the sunlight is AM1.5G. The sphere is far smaller than the wavelength, and a value for a range is a mean over photon energy.", "The lowest plasmon is taken as the first energy at which ε₁ rises through zero with an ε₂ under 2, or under 5 if that zero is sharp. The strongest peak of energy loss can lie far higher. Over 8 eV ε₁ often grazes zero, so the plasmon can be many eV wide, and another zero could have counted. Its energy hasn't been tested against measurement."], "structure": {"cell": {"a": 3.795, "c": 11.395}, "sites": [["V", "2g", 0, 0, 0.3321], ["Rh", "1c", 0.5, 0.5, 0], ["Rh", "2e", 0, 0.5, 0.5], ["Rh", "2h", 0.5, 0.5, 0.3365], ["Rh", "4i", 0, 0.5, 0.1747], ["Pt", "1a", 0, 0, 0]], "relaxed_in": "r²SCAN", "starting_structure": "a calculated one from the Alexandria database"}, "values": {"unscreened_plasma_energy_of_free_electrons_eV": 4.8, "least_unscreened_plasma_energy_over_polarisations_eV": 4.01, "polarisation_of_plasmon_and_onset": "across c", "lowest_plasmon_eV": 9.31, "interband_onset_eV": null, "reflectance_percent": {"450 nm": 75, "550 nm": 76, "633 nm": 76, "650 nm": 77}, "permittivity_at_633_nm": {"ε1": -27, "ε2": 45}, "interband_ε2": {"0.5 eV": 166, "0.75 eV": 120, "1 eV": 92, "1.25 eV": 87, "1.5 eV": 69, "2 eV": 44, "3 eV": 20, "5 eV": 5.2}, "plasmonic_quality_−ε1/ε2_at_633_nm": 0.59, "colour_CIELAB": {"L*": 90, "a*": 0, "b*": 1, "C*": 1}, "sunlight_absorbed_by_an_opaque_piece_percent": 23, "daylight_through_a_10_nm_film_percent": 8, "width_of_hyperbolic_range_eV": 0.0, "absorption_of_a_small_sphere_in_water_um2_per_um3": {"400 to 700 nm": 6.2, "700 to 1350 nm": 1.8}, "mean_interband_ε2_from_800_to_2500_nm": 101}, "ground_state": {"method": "r²SCAN", "program": "dft", "energy_above_hull_meV_per_atom": 17, "magnetic_order": "none"}, "notes_on_the_results": {"notes": ["The free electrons' plasma energy is 4.80 eV (5.1 across c and 4.0 along c). The plasmon is given for light polarised across c, where the crystal conducts best. With the transitions between bands, the lowest plasmon lies at 9.31 eV, where that polarisation's ε₁ rises through zero and ε₂, with the free electrons' part, is 1.6.", "For light polarised across c, the ε₂ of the transitions between bands is already over 1 at 0.3 eV, the lowest energy that is looked at, so no onset is given. A clear window, in which it stays under 1 just above the plasmon, is looked for only where the plasmon lies under 5 eV.", "The absorption of a small sphere of it in water has no strong, clear peak between 0.5 and 5 eV, but rises to 69 μm² per μm³ by 5 eV. The sphere's plasmon needs ε₁ near −3.5 and a small ε₂.", "From 0.63 eV to 0.86 eV, ε₁ is negative for one polarisation and positive for another. But to count as hyperbolic it has to be larger in size than ε₂ in both, and no such range is 0.05 eV wide. Within that stretch it comes nearest at 0.73 eV, where ε is −52 + 127i across c and 13 + 129i along c."]}, "run_times": {"this_property": ["r²SCAN single point with independent-particle optics (12 atoms, 384 k-points, 192-point k-mesh for the optics, 214 bands, k·p interpolation between the k-points): 1.8 min on 4 vCPUs (AMD EPYC)."]}}